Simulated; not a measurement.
{"formula": "CoC34O4", "space_group": "R-3m", "property": "spin–orbit splittings at the band edges", "method": {"name": "r²SCAN with spin–orbit coupling", "program": "dft", "known_error": "In our tests on 11 semiconductors with no atom heavier than tellurium, r²SCAN's split-off energies were typically 5% under the measured ones (in Carrier and Wei, arXiv:cond-mat/0403409), while its gaps are usually too narrow, and its spin splittings have had only one test against measurement (Sakano et al., arXiv:1205.3005)."}, "notes": ["The bands, and so the gap, were made self-consistent with spin–orbit coupling, with no atom moved.", "The crystal has an inversion, which with time reversal keeps every level twofold, so no band's spins are split.", "Coordinates of k are in the reciprocal axes of the conventional cell."], "values": {"r²SCAN_gap_without_the_coupling_eV": 1.28, "r²SCAN_gap_with_the_coupling_eV": 1.28, "valence_top_at": "zone-boundary point k = (0, 0, 1.5)", "conduction_bottom_at": "zone-boundary point k = (0, 0.5, 1)", "valence_spin_splitting_meV": 0, "valence_spin_splitting_coefficient_α_eV_Å": 0, "conduction_spin_splitting_meV": 0, "conduction_spin_splitting_coefficient_α_eV_Å": 0}, "structure": {"cell": {"a": 12.035, "c": 21.381}, "sites": [["Co", "6c", 0, 0, 0.0628], ["C", "6c", 0, 0, 0.1445], ["C", "18h", 0.0852, 0.9148, 0.9428], ["C", "18h", 0.1431, 0.8569, 0.588], ["C", "18h", 0.1672, 0.8328, 0.5273], ["C", "36i", 0.0015, 0.1184, 0.3486], ["C", "36i", 0.0137, 0.2216, 0.6122], ["C", "36i", 0.0138, 0.4095, 0.155], ["C", "36i", 0.0389, 0.4593, 0.0919], ["O", "6c", 0, 0, 0.1979], ["O", "18h", 0.14, 0.86, 0.9416]], "relaxed_in": "r²SCAN+rVV10", "starting_structure": "a measured one from the Crystallography Open Database"}, "ground_state": {"method": "r²SCAN+rVV10", "program": "dft", "energy_above_hull_meV_per_atom": 407, "magnetic_order": "none"}, "notes_on_the_results": {"notes": ["Without the coupling, neither edge is a threefold level that lies clear of the other bands, so no split-off energy is given.", "The remaining notes are on the crystal's structure and ground state.", "In an intermetallic compound, boride, carbide or silicide of a transition metal, the gap in r²SCAN+rVV10 can be too wide as well as too narrow."]}, "run_times": {"this_property": ["r²SCAN single point, 2 runs (78 atoms): 12 s (3×3×3 k-mesh) and 21 s (50 k-points) on 16 vCPUs (Intel Xeon).", "r²SCAN single point with band energies, 2 runs (78 atoms, 3×3×3 k-mesh): 21 s (bands at 9 k-points) and 23 s (bands at 14 k-points) on 16 vCPUs (Intel Xeon).", "r²SCAN+SOC single point with band energies (78 atoms, 3×3×3 k-mesh, with a search for the band edges over many further k-points): 46 s on 16 vCPUs (Intel Xeon).", "Together these used 33 vCPU-minutes."]}}